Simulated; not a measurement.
{"formula": "C16H10Cl4O6Zn", "space_group": "P-1", "property": "orbital make-up of the electronic states", "method": {"name": "r²SCAN+rVV10, with Löwdin's projections of the states", "program": "our DFT code", "known_error": "In our tests on 61 crystals, our DFT code and VASP agreed within 0.05 eV on a centre and 1 point on a share nine times in ten, but another choice of orbitals often changes a share by 10 to 60% of itself, and typically moves a centre by 0.1 eV, or by 0.3 for an early metal's d and 0.7 for a metal's p."}, "notes": ["Our DFT code projects the states on free atoms' orbitals, made orthogonal by Löwdin's method, and our own script averages over energy, so counts and shares are approximate.", "A shell's centre is the mean energy of the middle 80% of its filled states, over all its element's atoms, and its marks are the means around their 10% and 90% points. Its count includes its share of the bonds, so a formally empty shell has one too.", "What a shell has below the lowest energy that is counted, as in the 2s bands of N, O and F, is left out, so its count can be short.", "In our tests against measurement (in arXiv:1505.05245 and arXiv:2007.11150), r²SCAN put the d states of Zn and Cd 1.6 to 3.2 eV too high.", "Energies are from the valence-band top, and states are counted down to −12 eV, or −17 for Zn 3d. A shell may have gaps between its marks, so its centre is a mean and needn't be a level. Weight in a distant band can pull a mark far out, and the centre too.", "The shares of the highest filled and the lowest empty state are means over any states that are degenerate with them. Those within 0.3 eV can differ, since a flatter band nearby can outweigh that state.", "The rest of the states lies in shells that aren't named, such as most elements' outer s, or in no orbital, as between the atoms. Most metals' empty p shells aren't projected on, so their neighbours' counts and shares take in part of that weight.", "The remaining notes are on the crystal's structure and ground state.", "The gap in r²SCAN+rVV10 is typically 20 to 30% too narrow, by our tests."], "values": {"filled_shells": {"Zn 3d": {"electrons_per_atom": 9.9, "centre_eV": -5.85, "lower_mark_eV": -7.6, "upper_mark_eV": -4.2}, "H 1s": {"electrons_per_atom": 0.7, "centre_eV": -6.23, "lower_mark_eV": -9.9, "upper_mark_eV": -3.6}, "C 2p": {"electrons_per_atom": 2.5, "centre_eV": -5.65, "lower_mark_eV": -9.8, "upper_mark_eV": -1.3}, "O 2p": {"electrons_per_atom": 4.6, "centre_eV": -5.06, "lower_mark_eV": -9.4, "upper_mark_eV": -2.3}, "Cl 3p": {"electrons_per_atom": 5.0, "centre_eV": -3.38, "lower_mark_eV": -6.7, "upper_mark_eV": -1.5}}, "shares_within_0.3_eV_of_the_valence_band_top_percent": {"C 2p": 58, "Cl 3p": 22, "O 2p": 17, "H 1s": 1, "the rest": 2}, "shares_within_0.3_eV_of_the_conduction_band_bottom_percent": {"C 2p": 69, "O 2p": 13, "H 1s": 5, "Cl 3p": 2, "the rest": 11}, "shares_of_the_highest_filled_state_percent": {"C 2p": 58, "Cl 3p": 24, "O 2p": 15, "H 1s": 1, "the rest": 2}, "shares_of_the_lowest_empty_state_percent": {"C 2p": 70, "O 2p": 14, "H 1s": 5, "Cl 3p": 1, "the rest": 9}}, "structure": {"cell": {"a": 4.666, "b": 10.249, "c": 18.537, "alpha": 80.19, "beta": 90.49, "gamma": 83.2}, "sites": [["Zn", "2i", 0.1704, 0.0373, 0.4127], ["H", "2i", 0.1682, 0.6113, 0.9017], ["H", "2i", 0.1877, 0.6021, 0.4598], ["H", "2i", 0.2365, 0.3355, 0.2662], ["H", "2i", 0.3412, 0.063, 0.0252], ["H", "2i", 0.3099, 0.3247, 0.8016], ["H", "2i", 0.39, 0.7678, 0.8109], ["H", "2i", 0.3754, 0.0814, 0.2372], ["H", "2i", 0.425, 0.9129, 0.2777], ["H", "2i", 0.4993, 0.6251, 0.5091], ["H", "2i", 0.4541, 0.3063, 0.3895], ["C", "2i", 0.0532, 0.0107, 0.112], ["C", "2i", 0.1039, 0.7172, 0.8974], ["C", "2i", 0.1007, 0.2354, 0.0567], ["C", "2i", 0.1392, 0.7733, 0.5099], ["C", "2i", 0.1555, 0.9438, 0.8411], ["C", "2i", 0.1811, 0.0994, 0.0611], ["C", "2i", 0.2299, 0.8069, 0.8461], ["C", "2i", 0.2426, 0.4218, 0.6897], ["C", "2i", 0.2638, 0.6295, 0.5104], ["C", "2i", 0.3016, 0.5265, 0.635], ["C", "2i", 0.3, 0.97, 0.6756], ["C", "2i", 0.3593, 0.4063, 0.7601], ["C", "2i", 0.3881, 0.4017, 0.2784], ["C", "2i", 0.4596, 0.0014, 0.7411], ["C", "2i", 0.4562, 0.5042, 0.2248], ["C", "2i", 0.489, 0.6138, 0.6517], ["O", "2i", 0.0304, 0.9717, 0.6787], ["O", "2i", 0.0623, 0.2019, 0.4479], ["O", "2i", 0.1734, 0.5353, 0.5678], ["O", "2i", 0.2517, 0.8564, 0.4645], ["O", "2i", 0.2729, 0.0394, 0.795], ["O", "2i", 0.435, 0.9455, 0.6197], ["Cl", "2i", 0.0276, 0.3059, 0.669], ["Cl", "2i", 0.1517, 0.8416, 0.1178], ["Cl", "2i", 0.2622, 0.3445, 0.9925], ["Cl", "2i", 0.3036, 0.5222, 0.1378]], "relaxed_in": "r²SCAN+rVV10", "starting_structure": "a measured one from the Crystallography Open Database"}, "ground_state": {"method": "r²SCAN+rVV10", "program": "our DFT code", "energy_above_hull_meV_per_atom": 284, "magnetic_order": "none"}, "notes_on_the_results": {"notes": ["The remaining notes are on the crystal's structure and ground state.", "Its volume ends 5% smaller than in the measured structure from which it began. The calculation leaves out thermal and zero-point expansion."]}, "run_times": {"this_property": ["Our DFT code, r²SCAN+rVV10 single point with density of states (74 atoms, 54 k-points, 216-point k-mesh for the density of states): 5.1 min on 16 vCPUs (AMD EPYC)."]}}